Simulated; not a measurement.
{"formula": "ZrFe6Sn6", "space_group": "P6/mmm", "property": "plasma frequency and Fermi velocity", "method": {"name": "r²SCAN", "program": "The DFT code and BoltzTraP2 26.3.1", "known_error": "In our tests on 28 metals, its plasma frequencies missed the measured ones by 13% in the median and were mostly too high, most of all in the magnets Fe and FeSn, at 1.7 and 2.6 times the measured."}, "notes": ["BoltzTraP2 interpolated the bands from 198 irreducible k-points. The sums over the Fermi surface are at 300 K, without spin–orbit coupling. The plasma frequency is Drude's, unscreened. All electrons are taken to have one mean free path λ, which isn't calculated. Correlations that make electrons heavier are left out.", "These are the figures of the magnetic order that is given, and can change much with that order.", "The remaining notes are on the crystal's structure and ground state.", "r²SCAN puts the magnetic metals Cr, Fe and Co too low in energy beside many of their compounds, so one that has been made can seem unstable, most of all where that element is among its competing phases. r²SCAN puts grey tin, the reference for Sn, about 0.1 eV per atom too far below white tin, the metal (against the real difference in Mehl et al., arXiv:2010.07168). So a metal's formation energy can be about 0.1 eV too high for each Sn atom, as our fit to measured intermetallics also finds, with a wide scatter. That changes its energy above the hull only where elemental Sn is a competing phase.", "r²SCAN can give a metal moments that are too large, or that the real one lacks, and can choose the wrong order."], "caution": "Some of these results are doubtful; see the notes after them.", "structure": {"cell": {"a": 5.361, "c": 8.937}, "sites": [["Zr", "1a", 0, 0, 0], ["Fe", "6i", 0.5, 0, 0.2478], ["Sn", "2c", "1/3", "2/3", 0], ["Sn", "2d", "1/3", "2/3", 0.5], ["Sn", "2e", 0, 0, 0.328]], "relaxed_in": "r²SCAN", "starting_structure": "a calculated one from the Materials Project"}, "values": {"plasma_frequency_eV": 1.11, "rms_fermi_velocity_1e5_m_per_s": 2.0, "resistivity_times_mean_free_path_1e-16_ohm_m2": 100, "lowest_plasma_frequency_eV": 1.05, "highest_plasma_frequency_eV": 1.23, "resistivity_times_mean_free_path_along_best_axis_1e-16_ohm_m2": 90.5, "resistivity_times_mean_free_path_along_worst_axis_1e-16_ohm_m2": 106}, "ground_state": {"method": "r²SCAN", "program": "dft", "energy_above_hull_meV_per_atom": 59, "magnetic_order": "antiferromagnetic"}, "notes_on_the_results": {"notes": ["The plasma frequency is 1.05 eV in the ab plane and 1.23 along c, with a root mean square of 1.11. On their own k-mesh, these sums have 0.20 states per eV and atom at the Fermi level.", "The resistivity times λ is 106 × 10⁻¹⁶ Ω m² in the ab plane and 90.5 along c, with a harmonic mean of 100.", "In this method it has few carriers, whose number rests on a slight overlap of the bands, so these figures are only rough."]}, "run_times": {"this_property": ["r²SCAN single point with band energies, 5 runs (13 atoms, 486 k-points, spin-polarised): from 30 s (bands at 48 k-points) to 2.1 min (bands at 198 k-points) on 16 vCPUs (Intel Xeon), summing to 7.7 min.", "BoltzTraP2, band interpolation and Boltzmann transport, 3 runs (13 atoms, 10 bands): from 4 s (48 irreducible k-points) to 5 s (198 irreducible k-points) on 4 vCPUs (AMD EPYC), summing to 14 s.", "Together these used 2.1 vCPU-hours."]}}